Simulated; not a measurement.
{"formula": "Cr2O5", "space_group": "P2_12_12_1", "property": "magnetic ordering temperature, exchange couplings and magnons", "method": {"name": "r²SCAN+U (U = 1 eV on Cr) fit to collinear orders' energies, with a classical Monte Carlo", "program": "The DFT code and UppASD 6.0.2", "known_error": "On oxides and fluorides with a U it was mostly too low, and came within a quarter of the measured ordering temperature for 7 of 9 in our first test but only 1 of 11 in a second, where it gave 0.1 to 2 times the measured one, and it was far too high for a ferromagnetic iodide."}, "notes": ["These values belong to the calculated collinear order, which may well not be the real one, and another order would have others.", "The couplings are from the energies of collinear orders, with the relaxed crystal held. 13 runs were made, in cells of up to 56 atoms. The k-meshes have 24 to 54 points.", "The Curie–Weiss temperature is much rougher than an ordering temperature, and can have the wrong sign where couplings compete.", "A coupling's neighbours are the number of such pairs that an atom of its first site has, on average.", "With the same couplings, quantum spins S would have mean-field and Curie–Weiss temperatures (S + 1)/S times as large as these classical ones.", "With a U the couplings and magnons may still be too strong. Classical spins order too low, which can hide that in the temperature.", "An element's sites are numbered as they come in the structure.", "The remaining notes are on the crystal's structure and ground state.", "r²SCAN+U can choose the wrong magnetic order, or give one to a crystal that really has none."], "caution": "Some of these results are doubtful; see the notes after them.", "values": {"curie_temperature_K": null, "mean_field_temperature_K": 910, "curie_weiss_temperature_K": 910, "model_keeps_the_order": true, "magnon_bandwidth_meV": 408, "spin_wave_stiffness_meV_Å2": 108, "exchange_stiffness_pJ_per_m": 0.9, "mean_spins_with_what_they_induce_μB": {"Cr2": 2.0}, "chief_couplings": [{"pair": "Cr2–Cr2", "distance_Å": 3.34, "neighbours": 2, "J_meV": 101.0}, {"pair": "Cr2–Cr2", "distance_Å": 4.85, "neighbours": 2, "J_meV": 14.7}, {"pair": "Cr2–Cr2", "distance_Å": 5.35, "neighbours": 2, "J_meV": 0.38}, {"pair": "Cr2–Cr2", "distance_Å": 5.5, "neighbours": 2, "J_meV": 0.6}, {"pair": "Cr2–Cr2", "distance_Å": 6.42, "neighbours": 2, "J_meV": 0.47}, {"pair": "Cr2–Cr2", "distance_Å": 6.42, "neighbours": 2, "J_meV": 0.42}]}, "measured": ["Measured on Cr2O5 (phase not stated): Curie-Weiss temperature -140 K."], "structure": {"cell": {"a": 4.854, "b": 8.609, "c": 9.212}, "sites": [["Cr", "4a", 0.1023, 0.03, 0.2798], ["Cr", "4a", 0.1166, 0.6573, 0.911], ["O", "4a", 0.038, 0.0089, 0.455], ["O", "4a", 0.0786, 0.3144, 0.5194], ["O", "4a", 0.1809, 0.1037, 0.7268], ["O", "4a", 0.1844, 0.5166, 0.3135], ["O", "4a", 0.2298, 0.2051, 0.259]], "relaxed_in": "r²SCAN+U (U = 1 eV on Cr)", "starting_structure": "a calculated one from the Materials Project"}, "ground_state": {"method": "r²SCAN+U", "program": "dft", "energy_above_hull_meV_per_atom": 60, "magnetic_order": "ferromagnetic", "kind_of_order_is_decided_in_this_method": false}, "notes_on_the_results": {"notes": ["They are fitted to E = −Σ J e·e over pairs of unit vectors, so a positive J favours parallel spins. There are 6 couplings, out to 6.4 Å, which take in those of longer bonds. The fit misses the energies by 0.29 meV per spin, where those energies span 200 meV per spin.", "All of one atom's couplings add up to: Cr2 +235 meV.", "In the model this order is stable against every small turn, so no spiral, canting or other order lies lower.", "In a classical Monte Carlo (UppASD) it orders at 179 K, against 910 K in mean field. Its couplings of over a twentieth of the strongest join the spins only into chains. The Monte Carlo's figure then rests on what little holds the order together, and on the shape of the sample that was simulated, so it isn't given as a value. Whether and where the real crystal orders would also depend on quantum fluctuations and on the anisotropy, which is left out.", "The magnons are from linear spin-wave theory without anisotropy. Their stiffness is the geometric mean of three principal values that run from 34 to 950 meV Å².", "The remaining notes are on the crystal's structure and ground state.", "The magnetic order is undecided, since the lowest states are too close to rank with confidence.", "In our tests on oxides of tetravalent or pentavalent Cr, so narrow a gap in r²SCAN with a U was typically a quarter of HSE06's. So it may be several times too narrow, though the only one that we could set against measurement was too wide."]}, "run_times": {"this_property": ["r²SCAN+U single point, 13 runs (spin-polarised): from 18 s (28 atoms, 54 k-points) to 89 s (56 atoms, 36 k-points) on 16 vCPUs (AMD EPYC), summing to 12 min.", "UppASD, classical Heisenberg Monte Carlo temperature scan with the model's ground state and spin waves (4 spins and 24 couplings per cell, supercells of some thousands of spins): 30 s on 16 vCPUs (AMD EPYC).", "Together these used 3.3 vCPU-hours."]}}